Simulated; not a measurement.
{"formula": "Au7GaGe2", "space_group": "Cmmm", "property": "plasma frequency and Fermi velocity", "method": {"name": "r²SCAN", "program": "The DFT code and BoltzTraP2 26.3.1", "known_error": "In our tests on 28 metals, its plasma frequencies missed the measured ones by 13% in the median and were mostly too high, most of all in the magnets Fe and FeSn, at 1.7 and 2.6 times the measured."}, "notes": ["BoltzTraP2 interpolated the bands from 1243 irreducible k-points. The sums over the Fermi surface are at 300 K, without spin–orbit coupling. The plasma frequency is Drude's, unscreened. All electrons are taken to have one mean free path λ, which isn't calculated. Correlations that make electrons heavier are left out."], "structure": {"cell": {"a": 7.374, "b": 16.217, "c": 3.263}, "sites": [["Au", "2a", 0, 0, 0], ["Au", "4j", 0, 0.2775, 0.5], ["Au", "8p", 0.1873, 0.3992, 0], ["Ga", "2c", 0.5, 0, 0.5], ["Ge", "4i", 0, 0.1623, 0]], "relaxed_in": "r²SCAN", "starting_structure": "a calculated one from the Alexandria database"}, "values": {"plasma_frequency_eV": 4.7, "rms_fermi_velocity_1e5_m_per_s": 7.31, "resistivity_times_mean_free_path_1e-16_ohm_m2": 17.3, "lowest_plasma_frequency_eV": 4.2, "highest_plasma_frequency_eV": 5.51, "resistivity_times_mean_free_path_along_best_axis_1e-16_ohm_m2": 13.4, "resistivity_times_mean_free_path_along_worst_axis_1e-16_ohm_m2": 21.5}, "ground_state": {"method": "r²SCAN", "program": "dft", "energy_above_hull_meV_per_atom": 61, "magnetic_order": "none"}, "notes_on_the_results": {"notes": ["The plasma frequency is 5.51 eV along c, 4.28 along a and 4.20 along b, with a root mean square of 4.70. On their own k-mesh, these sums have 0.31 states per eV and atom at the Fermi level.", "The resistivity times λ is 13.4 × 10⁻¹⁶ Ω m² along c, 19.3 along a and 21.5 along b, with a harmonic mean of 17.3."]}, "run_times": {"this_property": ["r²SCAN single point with band energies, 8 runs (10 atoms, 240 k-points): from 10 s (bands at 79 k-points) to 27 s (bands at 621 k-points) on 16 vCPUs (AMD EPYC), summing to 2.5 min.", "BoltzTraP2, band interpolation and Boltzmann transport, 4 runs (10 atoms): from 10 s (4 bands, 184 irreducible k-points) to 19 s (5 bands, 1,243 irreducible k-points) on 4 vCPUs (AMD EPYC), summing to 55 s.", "Together these used 44 vCPU-minutes."]}}